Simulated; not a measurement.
{"formula": "Lu(OH)3", "space_group": "R-3", "property": "electric field gradients and quadrupole couplings", "method": {"name": "r²SCAN", "program": "dft", "known_error": "In our tests on 74 crystals, 83 quadrupole couplings of various elements lay typically 10% from the measured ones, and within 25% four times in five, though small ones can be far off."}, "notes": ["The gradients are for atoms at rest. Vzz is the tensor's principal value of largest size. A coupling is the size of eQVzz/h, for the isotope's tabulated quadrupole moment Q (Stone, IAEA, INDC(NDS)-0833, 2021). A site's number counts its element's sites in the structure's order.", "Spin–orbit coupling is left out, which can move the gradients at and beside Lu. In our tests it moved some heavy elements' by next to nothing, and Bi's in Bi₂Se₃ by over half.", "Our tests had no ²H. Where water or a CH₃, NH₃ or NH₄ group turns, a measured coupling is an average, and can be far smaller.", "The remaining notes are on the crystal's structure and ground state.", "The gap in r²SCAN is typically 20 to 30% too narrow, by our tests."], "values": {"sites": {"Lu1": {"Vzz_1e21_V_per_m2": 15.0, "asymmetry": 0.0, "isotope": "175Lu", "quadrupole_coupling_size_MHz": 1268, "highest_NQR_line_MHz": 272}, "Lu2": {"Vzz_1e21_V_per_m2": 6.69, "asymmetry": 0.37, "isotope": "175Lu", "quadrupole_coupling_size_MHz": 564, "highest_NQR_line_MHz": 119}, "O1": {"Vzz_1e21_V_per_m2": 11.0, "asymmetry": 0.06, "Vzz_axis": "towards a neighbouring H", "isotope": "17O", "quadrupole_coupling_size_MHz": 6.82, "highest_NQR_line_MHz": 2.04}, "O2": {"Vzz_1e21_V_per_m2": 9.87, "asymmetry": 0.03, "Vzz_axis": "towards a neighbouring H", "isotope": "17O", "quadrupole_coupling_size_MHz": 6.11, "highest_NQR_line_MHz": 1.83}, "H1": {"Vzz_1e21_V_per_m2": 3.54, "asymmetry": 0.02, "isotope": "2H", "quadrupole_coupling_size_MHz": 0.245, "highest_NQR_line_MHz": 0.185}, "H2": {"Vzz_1e21_V_per_m2": 3.32, "asymmetry": 0.03, "isotope": "2H", "quadrupole_coupling_size_MHz": 0.229, "highest_NQR_line_MHz": 0.174}}}, "structure": {"cell": {"a": 11.539, "c": 7.124}, "sites": [["Lu", "3a", 0, 0, 0], ["Lu", "9e", 0.5, 0, 0], ["O", "18f", 0.0037, 0.1656, 0.1678], ["O", "18f", 0.0495, 0.2651, 0.601], ["H", "18f", 0.0363, 0.795, 0.9133], ["H", "18f", 0.0907, 0.225, 0.679]], "relaxed_in": "r²SCAN", "starting_structure": "a calculated one from the Alexandria database"}, "ground_state": {"method": "r²SCAN", "program": "dft", "energy_above_hull_meV_per_atom": 0, "magnetic_order": "none"}, "notes_on_the_results": {"notes": ["By Löwdin's projections, O1's p orbital along the axis of Vzz holds 1.51 electrons, and the two across it 1.78 each on average; O2's p orbital along the axis of Vzz holds 1.52 electrons, and the two across it 1.78 each on average. These counts move charge from anions to cations, so they compare only between sites with like neighbours, and to about 0.03 electron. In our tests such counts followed large changes of a gradient, but not always those of about 10%."]}, "run_times": {"this_property": ["r²SCAN single point with electric field gradients (28 atoms, 162 k-points): 11 s on 16 vCPUs (Intel Xeon).", "r²SCAN single point (28 atoms, 162 k-points): 9 s on 16 vCPUs (Intel Xeon).", "Together these used 5.3 vCPU-minutes."]}}